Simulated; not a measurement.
{"formula": "Sc5Sn2Ge2", "space_group": "Cmce", "property": "Mössbauer parameters", "of": {"nucleus": "119Sn"}, "method": {"name": "r²SCAN", "program": "dft", "known_error": "In our tests its isomer shifts missed 27 measured ones by 0.12 mm/s on average, and its splittings were typically a quarter off, and too large for tin(II)."}, "notes": ["The parameters are for atoms at rest. Velocities are for the γ ray of 23.87 keV. The splitting has the sign of eQVzz, for the excited level's tabulated quadrupole moment Q of −132 mb (Stone, IAEA, INDC(NDS)-0833, 2021).", "The isomer shift is against CaSnO₃ or SnO₂, from the density at the nucleus by a straight line that is fitted to the measured shifts of 27 sites. How well it ranks similar crystals hasn't been tested.", "Spin–orbit coupling is left out, which can move the gradients at and beside Sn. In our tests it moved some heavy elements' by next to nothing, and Bi's in Bi₂Se₃ by over half."], "structure": {"cell": {"a": 14.34, "b": 7.464, "c": 7.399}, "sites": [["Sc", "4a", 0, 0, 0], ["Sc", "16g", 0.126, 0.1658, 0.334], ["Sn", "8d", 0.2106, 0, 0], ["Ge", "8f", 0, 0.1387, 0.638]], "relaxed_in": "r²SCAN", "starting_structure": "a calculated one from the Alexandria database"}, "values": {"sites": {"Sn": {"isomer_shift_mm_per_s": 1.95, "quadrupole_splitting_mm_per_s": -1.31, "Vzz_1e21_V_per_m2": 15.2, "asymmetry": 0.49, "Vzz_axis": "at 88° to its shortest bond (to Sc)"}}}, "ground_state": {"method": "r²SCAN", "program": "dft", "energy_above_hull_meV_per_atom": 0, "magnetic_order": "none"}, "notes_on_the_results": {"notes": ["By Löwdin's projections, Sn's valence shell holds 1.48 s and 3.37 p electrons, of which the p orbital along the axis of Vzz holds 1.02 electrons, and the two across it 1.18 each on average. These counts move charge from anions to cations, so they compare only between sites with like neighbours, and to about 0.03 electron. In our tests an imbalance of under 0.2 electron followed the gradient poorly. In a few test crystals an s electron was worth about +3.6 mm/s of shift, and a p electron −0.4."]}, "run_times": {"this_property": ["r²SCAN single point with electric field gradients, 2 runs (18 atoms): 19 s (256 k-points) and 27 s (504 k-points) on 16 vCPUs (AMD EPYC).", "r²SCAN single point (18 atoms, 256 k-points): 26 s on 16 vCPUs (AMD EPYC).", "Together these used 19 vCPU-minutes."]}}